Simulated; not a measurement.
{"formula": "Ru2TiSi", "space_group": "Fm-3m", "property": "a structure, formation energy and energy above competing phases from up to four learned potentials", "method": {"name": "a look by learned potentials, starting from the crystal as relaxed in r²SCAN", "program": "UPET 0.3.1; MACE 0.3.16; ASE 3.30", "run_in": "the learned potential PET-MAD", "as_run": ["Learned potentials relaxed the crystal again, with its symmetry kept, so the structure and all values here come from their relaxations and not from DFT's. They give no moments and no gap. This is PET-MAD's structure."], "in_general": "Up to four learned potentials, and not DFT, relax the crystal, its elements and its likeliest competing phases: PET-MAD 1.6 and PET-OMATPES, which learned r²SCAN, and PET-OMat and MACE-MPA-0, which learned PBE. The first that suits it gives the values. None has dispersion or tells magnetic orders apart. For nine in ten dense, nonmagnetic crystals, volume was within 1% of r²SCAN's, and energy above competing phases within 25 meV per atom. ASE relaxes each structure, and our own scripts compare their energies. A gas is taken as a solid, with a fixed correction to r²SCAN's gas in the potentials that learned that functional."}, "notes": ["potential | learned from | space group | volume (Å³ per atom) | formation energy (eV per atom) | height above the lowest mixture (meV per atom)", "Fixed settings of the potentials' relaxations of a crystal and its competing phases, unless a run says otherwise: BFGS moves the atoms and the cell together, in steps of up to 0.15 Å, until the forces are under 0.003 eV/Å or ten energies in a row lie within 0.04 meV per atom. It stops after 300 steps, or fewer in a cell of over 20 atoms, and has then settled only if its energy moved by under 2 meV per atom in the last fifth of those steps."], "values": {"volume_in_a_learned_potential_at_its_own_relaxed_structure_in_Å³_per_atom": 13.24, "formation_energy_in_a_learned_potential_at_its_own_relaxed_structures_in_eV_per_atom": -0.975, "energy_above_competing_phases_in_a_learned_potential_at_its_own_relaxed_structures_in_meV_per_atom": -151}, "structure": {"cell": {"a": 5.96}, "sites": [["Ru", "8c", 0.25, 0.25, 0.25], ["Ti", "4a", 0, 0, 0], ["Si", "4b", 0.5, 0.5, 0.5]], "relaxed_in": "r²SCAN", "starting_structure": "a calculated one from the Materials Cloud three-dimensional crystals database, as copied in the data set Massive Atomic Diversity"}, "notes_on_the_results": {"notes": ["Learned potentials relaxed the crystal again, with its symmetry kept, so the structure and all values here come from their relaxations and not from DFT's. They give no moments and no gap. This is PET-MAD's structure.", "Relaxed Ru₂TiSi: space group Fm-3m, 4 atoms in the primitive cell, 13.24 Å³ per atom, 8.72 g/cm³", "{\"group\": \"Fm-3m\", \"cell\": {\"a\": 5.962}, \"sites\": [[\"Ru\", \"8c\", 0.25, 0.25, 0.25], [\"Ti\", \"4a\", 0, 0, 0], [\"Si\", \"4b\", 0.5, 0.5, 0.5]]}", "Neighbours: Ru has 4 Si at 2.58 Å, 4 Ti at 2.58 Å and 6 Ru at 2.98 Å. Ti has 8 Ru at 2.58 Å and 6 Si at 2.98 Å. Si has 8 Ru at 2.58 Å and 6 Ti at 2.98 Å.", "PET-MAD | r²SCAN | Fm-3m | 13.24 | −0.975 | −151", "PET-OMATPES | r²SCAN | Fm-3m | 13.28 | −0.954 | −128", "PET-OMat | PBE | Fm-3m | 13.47 | −0.871 | −122", "MACE-MPA-0 | PBE | Fm-3m | 13.46 | −0.881 | −103", "Each potential's energies are on its own scale. It relaxed the elements too, and the listed phases that were likeliest to compete: 3 compounds of other formulas. In PET-MAD the energy above these competing phases is −151 meV per atom, which is the height above the mixture.", "In each potential, the lowest mixture is 57% Ti₃Ru₄Si (from Alexandria, space group R-3m) and 43% TiRu₆Si₅ (from Alexandria, space group Cmmm), by atoms.", "Relaxing the crystal took 2 steps in PET-MAD, 2 steps in PET-OMATPES (from PET-MAD's result), 2 steps in PET-OMat and 3 steps in MACE-MPA-0."]}, "run_times": {"this_calculation": ["The learned potentials MACE-MPA-0, PET-MAD, PET-OMat and PET-OMATPES, relaxation in each, 9 runs: from 9 s (4 atoms) to 41 s (2 atoms) on 4 vCPUs, summing to 3.6 min."]}}